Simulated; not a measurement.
{"material": "amorphous Al₇₈Si₂₂ oxynitride with 50% N", "nominal_atomic_percent": {"Al": 34.09, "N": 28.15, "O": 28.15, "Si": 9.62}, "how_its_cells_were_made": "The learned potential PET-MAD-S 1.6 cooled 6 melts of about 102 atoms (starting temperature 3800 to 4300 K) at 83 to 94 K/ps, with its pressure corrected to DFT's, to 45% of their starting temperature, and then to 300 K in a few ps. VASP, in r²SCAN+rVV10 without spin, then relaxed each glass's atoms and volume at 0 K. Springs kept the hot anions from pairing. So fast a quench leaves more disorder than a real glass has, and the composition may really crystallise or unmix.", "cell": "Number 1 of 6. One cell's values scatter about the glass's.", "atoms_in_the_cell": {"Al": 35, "N": 29, "O": 29, "Si": 10}, "structure": {"method": "A learned potential's quench, last relaxed in r²SCAN+rVV10 by our DFT code.", "cubic_cell_side_angstrom": 10.296, "positions_angstrom": {"Al": [[6.58, 1.93, 10.29], [1.21, 2.66, 9.9], [2.79, 4.49, 7.64], [1.89, 2.24, 2.64], [9.38, 0.98, 4.48], [5.02, 0.28, 6.23], [3.98, 1.82, 8.8], [6.66, 0.21, 3.42], [0.11, 5.84, 6.24], [8.41, 9.83, 0.56], [2.56, 10.13, 0.79], [0.28, 4.95, 8.97], [7.31, 7.36, 9.97], [1.84, 7.49, 7.79], [7.22, 7.95, 5.53], [7.8, 1.96, 6.79], [0.25, 8.11, 10.08], [1.5, 7.61, 2.36], [5.69, 7.6, 2.75], [6.59, 9.64, 8.09], [5.71, 9.7, 1.06], [5.52, 3.37, 7.33], [6.12, 2.85, 4.72], [5.41, 4.81, 9.64], [0.07, 8.44, 4.89], [8.73, 7.34, 2.43], [0.17, 4.82, 2.03], [9.06, 9.2, 7.59], [4.39, 1.81, 2.27], [7.87, 5.34, 7.37], [2.73, 7.12, 4.96], [0.42, 2.65, 6.96], [1.98, 0.85, 5.36], [7.1, 5.47, 3.35], [3.49, 5.08, 2.29]], "N": [[4.81, 0.26, 8.13], [2.87, 5.22, 4.24], [2.06, 4.25, 9.37], [5.21, 9.4, 2.97], [5.42, 2.96, 9.3], [5.19, 7.85, 8.46], [1.29, 6.71, 9.39], [0.26, 9.24, 8.59], [6.05, 1.86, 6.22], [7.15, 5.5, 9.77], [8.44, 5.44, 2.11], [7.27, 7.32, 3.75], [0.18, 4.45, 3.89], [9.28, 2.45, 5.71], [1.27, 4.32, 6.46], [2.85, 8.12, 3.44], [7.99, 2.93, 0.72], [1.37, 1.12, 7.05], [0.64, 2.9, 1.39], [4.51, 6.88, 5.57], [1.19, 7.36, 6.02], [10.26, 7.63, 3.29], [8.87, 8.03, 0.62], [1.82, 5.8, 1.64], [3.57, 10.27, 5.15], [5.21, 5.67, 3.02], [2.25, 1.06, 9.64], [1.91, 2.43, 4.44], [2.92, 0.62, 2.42]], "O": [[9.78, 4.95, 0.21], [4.03, 5.53, 0.36], [6.16, 7.9, 1.0], [0.48, 10.2, 4.75], [9.53, 5.82, 7.86], [3.68, 2.97, 7.41], [8.13, 0.43, 7.58], [1.44, 8.78, 0.96], [6.93, 0.07, 9.85], [9.63, 0.75, 0.55], [5.72, 1.8, 3.42], [5.2, 4.19, 5.37], [8.95, 8.35, 6.02], [2.67, 9.06, 8.15], [3.42, 3.27, 2.14], [7.38, 10.18, 1.9], [3.15, 6.26, 7.59], [5.24, 1.19, 0.93], [5.15, 5.11, 7.89], [7.8, 8.34, 8.51], [9.2, 1.85, 3.01], [7.5, 3.84, 4.11], [7.39, 3.65, 7.39], [6.76, 6.57, 6.7], [6.23, 9.24, 6.28], [7.87, 0.16, 4.62], [10.26, 3.07, 8.63], [4.05, 9.33, 0.15], [8.82, 5.23, 5.67]], "Si": [[9.37, 2.1, 1.43], [4.53, 5.47, 4.64], [9.09, 3.88, 4.72], [4.2, 9.11, 8.8], [1.5, 0.09, 8.33], [5.02, 6.68, 7.22], [1.65, 4.06, 4.74], [8.18, 4.67, 0.58], [3.6, 9.63, 3.58], [2.37, 5.68, 10.29]]}}, "density": {"method": "The volume that VASP's r²SCAN+rVV10 gave after the learned potential's quench.", "known_error": "It was 4% from the measured density (root mean square) in 45 oxide glasses and dense films.", "g_per_cm3": 3.19}, "thermal_conductivity": {"method": "Calculated by the harmonic theory of Allen and Feldman, in r²SCAN+rVV10 without spin, by our plane-wave PAW DFT code. That relaxed the cell's atoms again at its volume, to 0.003 eV/Å, and found its force constants by perturbation theory, at 500 eV and Γ. They were interpolated to 4×4×4 wavevectors, with the long-ranged forces of the Born charges. A mode's diffusivity sums its couplings to the others by the heat flux, and we gave that sum's delta function a Gaussian's standard deviation of 1.6 meV, which is four spacings of the lower half of the modes. The modes have Bose–Einstein statistics, and the structure is frozen at every temperature. Anharmonicity, the long free paths of sound waves, any electrons' heat and a film's interfaces are left out.", "known_error": "It usually reads low, and it failed its check on films. For about 55 bulk oxide glasses at room temperature, it gave a median 0.8 of the measured value, and 0.65 to 1.1 for eight in ten. About a quarter of those were measured as diffusivities, which we multiplied by our own heat capacities. For 19 oxide and nitride films the median was 0.8 too, but that range was 0.5 to 1.6, and it predicted the changes between one laboratory's films no better than assuming none. In–Zn and In–Ga–Zn oxides read 0.45 to 0.75, and no oxide of Hf or Zr could be checked. Other temperatures are nearly unchecked, and the cold values can be much lower still, as Si₃N₄'s was at 100 K.", "cautions": ["Some of these results are doubtful; see the notes after them."], "at_300_k_w_per_m_k": 1.53, "along_x_y_and_z_at_300_k_w_per_m_k": [1.56, 1.48, 1.56], "by_temperature_w_per_m_k": {"100 K": 0.555, "150 K": 0.908, "200 K": 1.18, "250 K": 1.38, "300 K": 1.53, "400 K": 1.73, "500 K": 1.84, "600 K": 1.91}, "notes_on_the_results": {"cautions": ["In this cell, halving or doubling the Gaussian changes the value at 100 K by 14%."]}}, "dielectric_response": {"method": "Perturbation theory in r²SCAN+rVV10 by our DFT code, on a shifted 2×2×2 mesh, with the ions' part from the harmonic modes at Γ. One soft mode can dominate that part in a cell.", "known_error": "These weren't themselves checked against measurements. In 356 oxide cells both constants were a median 2% above those of a method in VASP, whose static constant erred by about 25% against measured oxides. That one was 1.6 to 1.8 times too high for five of nine films with much La or Zr, and only 0.4 to 0.6 of the four highest measured constants, those of Nb₂O₅, SrTa₂O₆, LaLuO₃ and a bismuth borate.", "electronic_dielectric_constant": 3.58, "static_dielectric_constant": 10.7, "mean_born_charges_e": {"Al": 2.76, "N": -2.36, "O": -2.04, "Si": 3.11}}, "run_times": ["r²SCAN+rVV10 relaxation, perturbation theory with a field and Allen–Feldman sums in our DFT code (103 atoms): 313 s on 16 vCPUs (AMD EPYC)."]}